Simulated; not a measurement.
{"formula": "SiC", "space_group": "P6_3mc", "property": "surface energy and band edges", "of": {"face": "(1 0 -1 1)", "terminations": ["SiC, with C at 0.23 Å beneath it as cut", "SiC, with Si at 0.23 Å beneath it as cut"]}, "method": {"name": "r²SCAN on a slab, with HSE06 for the band edges that are marked so", "program": "dft", "known_error": "We haven't tested such a face's values against measurement."}, "notes": ["The surface stress is rough: in our test on one face of a metal, it went from 0.8 to 1.9 N/m with the mesh and the thickness.", "The cut breaks 14.4 Si–C (1.88 to 1.89 Å) bonds per nm², for the two new faces together.", "The slab's two sides differ, so its energy and stress are their means, and any pair of numbers is in the order of the terminations.", "The slab is bare and stoichiometric. A learned potential (PET-OMat) chose its cut and starting positions, from which r²SCAN relaxed it, with its middle held. A reconstruction may have been missed.", "The remaining notes are on the crystal's structure and ground state.", "The gap in r²SCAN is typically 20 to 30% too narrow, by our tests."], "caution": "Some of these results are doubtful; see the notes after them.", "structure": {"cell": {"a": 3.079, "c": 20.137}, "sites": [["Si", "2a", 0, 0, 0], ["Si", "2b", "1/3", "2/3", 0.1249], ["Si", "2b", "1/3", "2/3", 0.3751], ["Si", "2b", "1/3", "2/3", 0.75], ["C", "2a", 0, 0, 0.0938], ["C", "2b", "1/3", "2/3", 0.2186], ["C", "2b", "1/3", "2/3", 0.4688], ["C", "2b", "1/3", "2/3", 0.844]], "relaxed_in": "r²SCAN", "starting_structure": "a measured one from the Crystallography Open Database", "slab": {"atoms": 96, "thickness_A": 15.9, "surface_cell": {"a": 3.08, "b": 20.37, "gamma": 85.7}}}, "values": {"mean_surface_energy_J_per_m2": 3.72, "ionisation_energy_eV": null, "electron_affinity_eV": null, "mean_tensile_surface_stress_averaged_over_directions_N_per_m": 0.9, "outer_atoms_move_out_from_slab_middle_A": [{"Si": -0.21, "C": -0.68}, {"Si": -0.15, "C": -0.15}]}, "measured": ["Measured on SiC (phase not stated): mean surface energy 2.8 J/m² (ceramic).", "Measured on SiC (hexagonal, P63mc): mean surface energy 3 J/m²."], "ground_state": {"method": "r²SCAN", "program": "dft", "energy_above_hull_meV_per_atom": 0, "magnetic_order": "none"}, "notes_on_the_results": {"notes": ["Once relaxed, the slab seems to have an electric field inside, which tilts its levels from one face to the other. So its levels are unreliable, and aren't given as values.", "Relaxing forms new C–C bonds of 1.56 Å.", "It moves C atoms by up to 1.2 Å, so the values are of a face that has rearranged, and may no longer end as it was cut.", "The slab has no gap, because its faces have states of their own or charge passes between them. Moments or a larger reconstruction could open a gap and lower the energy.", "The remaining notes are on the crystal's structure and ground state.", "One structure of this formula that might lie lower, SiC (a second form in space group R3m, with 98 atoms in its primitive cell), went uncalculated, so the energy above the hull may be too low."]}, "run_times": {"this_property": ["The learned potential PET-OMat, first guess at the structure, which DFT may not use (16 atoms): 11 s on 4 vCPUs (Intel Xeon).", "The learned potential PET-OMat, screening and relaxations of candidate slabs, 5 runs: from 22 s (at most 128 atoms, 1 face) to 6.7 min (at most 128 atoms, 13 faces) on 16 vCPUs, summing to 13 min.", "r²SCAN relaxation in a fixed cell, 10 runs (cell with vacuum): from 25 s (64 atoms, 6 k-points, 9 steps) to 2.3 min (96 atoms, 24 k-points, 7 steps) on 16 vCPUs (AMD EPYC), summing to 14 min.", "r²SCAN relaxation in a fixed cell (64 atoms, 6 k-points, cell with vacuum, 9 steps): 1.8 min on 4 vCPUs (Intel Xeon Platinum 8488C).", "r²SCAN single point, 16 runs (cell with vacuum): from 16 s (64 atoms, 7 k-points) to 3.2 min (96 atoms, 54 k-points) on 16 vCPUs, summing to 19 min.", "r²SCAN single point, 8 runs: from 5 s (16 atoms, 98 k-points) to 2.3 min (16 atoms, 1,350 k-points) on 4 vCPUs, summing to 6.1 min.", "r²SCAN single point with band energies (176 atoms, 12 k-points, bands at 13 k-points, cell with vacuum): 3.0 min on 16 vCPUs (AMD EPYC).", "r²SCAN single point with band energies, 2 runs (16 atoms, bands at 1 k-point): 5 s (49 k-points) and 8 s (128 k-points) on 4 vCPUs (AMD EPYC).", "HSE06 single point (16 atoms, 128 k-points): 17 s on 16 vCPUs (Intel Xeon).", "HSE06 single point, 4 runs (cell with vacuum): from 9.8 min (64 atoms, 7 k-points) to 35 min (112 atoms, 4 k-points) on 16 vCPUs (AMD EPYC), summing to 96 min.", "Together these used 39 vCPU-hours.", "These runs were for 6 cuts of its faces together."]}}